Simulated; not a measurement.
{"formula": "Co2AsTe2", "space_group": "P6_3/mmc", "property": "band gap", "method": {"name": "HSE06, without phonons or spin–orbit coupling, but for the values that name the coupling", "program": "dft", "known_error": "In our tests HSE06 closed several narrow gaps, of up to 0.3 eV, and an optical one of 0.75 eV. A zero can also be false where the real crystal has a lower symmetry."}, "notes": ["The calculation keeps the crystal's symmetry, so it could miss a gap that needs orbitals or charges to order, or atoms to pair.", "The remaining notes are on the crystal's structure and ground state.", "r²SCAN puts the magnetic metals Cr, Fe and Co too low in energy beside many of their compounds, so this crystal's energy above the hull may be too high."], "structure": {"cell": {"a": 3.662, "c": 16.312}, "sites": [["Co", "4e", 0, 0, 0.1755], ["As", "2c", "1/3", "2/3", 0.25], ["Te", "4f", "1/3", "2/3", 0.593]], "relaxed_in": "r²SCAN+rVV10", "starting_structure": "a calculated one, made by putting other elements into a structure from the Materials Project or the Crystallography Open Database and relaxing it with the learned potential PET-OMat"}, "values": {"band_gap_eV": 0.0, "band_gap_with_spin_orbit_eV": 0.0}, "ground_state": {"method": "r²SCAN+rVV10", "program": "dft", "energy_above_hull_meV_per_atom": 43, "band_gap_eV": 0.0, "band_gap_with_spin_orbit_eV": 0.0, "magnetic_order": "none"}, "notes_on_the_results": {"notes": ["When HSE06 is made self-consistent with spin–orbit coupling, there is still no gap."]}, "run_times": {"this_property": ["HSE06 single point with band energies (10 atoms, 128 k-points, bands at 7 k-points): 32 s on 16 vCPUs (AMD EPYC).", "HSE06 single point (10 atoms, 128 k-points): 13 s on 16 vCPUs (AMD EPYC).", "r²SCAN+SOC single point with band energies (10 atoms, 162 k-points, with a search for the band edges over many further k-points): 13 s on 16 vCPUs (AMD EPYC).", "HSE06+SOC single point with band energies (10 atoms, 128 k-points, bands at 1 k-point): 99 s on 32 vCPUs (AMD EPYC).", "r²SCAN single point, 2 runs (10 atoms): 8 s (98 k-points) and 15 s (588 k-points) on 4 vCPUs.", "r²SCAN single point with band energies (10 atoms, 363 k-points, bands at 111 k-points): 10 s on 16 vCPUs (AMD EPYC).", "Together these used 72 vCPU-minutes."]}}